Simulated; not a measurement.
{"formula": "LuSbI6", "space_group": "C2", "property": "refractive index and optical absorption", "method": {"name": "r²SCAN+rVV10 by independent particles, moved to HSE06's gap, without excitons, local fields, phonons or spin–orbit coupling", "program": "dft", "known_error": "In our tests on 54 crystals with direct gaps over 1.2 eV, it missed the refractive index measured below the gap by 3% on average, while Abbe numbers were about a quarter too high, and absorption near the edge was often only half the measured."}, "notes": ["Local fields would lower the index and the absorption most for light polarised perpendicular to its layers. In our tests on four layered semiconductors, that index less the one within the layers was 0.2 to 0.6 too high, so a large birefringence may be half the real one, and a small one many times too small or of the wrong sign. If p, d or f levels of Sb and I form a band edge, spin–orbit coupling mixes them, which can shrink the spread between polarisations.", "The onsets share the error of HSE06's gap. In our tests on 31 oxides and halides of Zn, Cd, Ga, In, Ge, Sn or Sb, HSE06's gap was nearly always narrower than the measured one, by 0.55 eV on average.", "Coordinates of k are in the reciprocal axes of the conventional cell.", "The remaining notes are on the crystal's structure and ground state.", "The gap of a halide in r²SCAN+rVV10 is typically 25 to 35% too narrow, by our tests.", "With spin–orbit coupling a gap in r²SCAN+rVV10 is usually too narrow, so it needn't be nearer the real one than the gap without."], "caution": "Some of these results are doubtful; see the notes after them.", "structure": {"cell": {"a": 7.424, "b": 12.857, "c": 7.347, "beta": 109.47}, "sites": [["Lu", "2a", 0, 0, 0], ["Sb", "2a", 0, 0.3333, 0], ["I", "4c", 0.24, 0.1635, 0.253], ["I", "4c", 0.2441, 0.9977, 0.7514], ["I", "4c", 0.2482, 0.8385, 0.2492]], "relaxed_in": "r²SCAN+rVV10", "starting_structure": "a guess, made by putting other elements into another crystal's structure, and relaxing or resizing it with learned potentials"}, "values": {"refractive_index_at_long_wavelengths": 2.42, "electronic_permittivity": 5.85, "refractive_index_at_589_nm": 2.65, "refractive_index_at_589_nm_by_polarisation": {"perpendicular to the ab plane": 2.57, "along b": 2.69, "along a": 2.69}, "birefringence_at_long_wavelengths": 0.073, "birefringence_at_589_nm": 0.113, "abbe_number": 7.1, "onset_of_direct_absorption_at_1_per_μm_eV": 3.12, "onset_above_band_gap_eV": 0.1, "onset_of_direct_absorption_at_10_per_μm_eV": 3.23, "direct_absorption_at_589_nm_per_μm": 0, "efficiency_of_an_ideal_solar_cell_0.5_μm_thick_by_direct_absorption_percent": 3.1}, "ground_state": {"method": "r²SCAN+rVV10", "program": "dft", "energy_above_hull_meV_per_atom": 3, "magnetic_order": "none"}, "notes_on_the_results": {"notes": ["Every transition is moved up by 0.42 eV, which makes the least direct gap 3.12 eV, as in HSE06. The band gap in HSE06 is 3.02 eV, and without phonons nothing is absorbed between the two.", "The transition across r²SCAN+rVV10's least direct gap, at a point near k = (0.23, 0, 0.3), is allowed: its Kane energy 2|p|²/m is 1.83 eV, as a mean over polarisations.", "Some polarisation reaches 1 per μm at 3.12 eV, and at 3.21 eV all of them do, a spread of 0.09 eV. The first polarisation lies nearly perpendicular to the bc plane and the last along c, 88° apart.", "Up to 10 eV, the mean ε₂, smoothed by 0.1 eV, has peaks of 11 at 3.5 eV, 9.2 at 4.7 eV and 6.2 at 7.9 eV.", "Sunlight (AM1.5G) offers 1.7 mA/cm² above the band gap of 3.02 eV, of which a film 500 nm thick on a mirror, with no reflection at its front, absorbs 1.2 by direct transitions. With only the radiative loss of a perfect absorber with that gap, a film's efficiency would be 3.1%.", "Spin–orbit coupling, which is left out, narrows the least direct gap by 0.32 eV, and may move the onsets by as much. A solar cell's efficiency could be far from this one."]}, "run_times": {"this_property": ["HSE06 single point with band energies (8 atoms, 3×3×3 k-mesh, bands at 9 k-points): 40 s on 16 vCPUs (Intel Xeon).", "r²SCAN+rVV10 single point with independent-particle optics (8 atoms, 60 k-points, 30-point k-mesh for the optics, 132 bands, k·p interpolation between the k-points): 2.0 min on 4 vCPUs (Intel Xeon).", "r²SCAN+rVV10 single point with independent-particle optics (8 atoms, 60 k-points, 1 k-point for the optics, 27 empty bands): 81 s on 4 vCPUs (Intel Xeon).", "Together these used 24 vCPU-minutes."]}}